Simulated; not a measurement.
{"fragment": "CH3CH2NHCH3", "formula": "C3H9N", "face": "δ-Ni₂Si(100)", "about": "Part of a network of reactions for the thermal atomic layer deposition of Ni2Si on itself. The slab was cut from the crystal at rev-vdW-DF2's lattice (a = 5.016, b = 3.715, c = 7.040 Å), and is 6.9 Å thick, with its lowest 44% of atoms held and Ni outermost. In rev-vdW-DF2 it had the lowest surface energy, by only 1 to 3%, of 57 endings of 9 low-index faces that aren't polar, each in its smallest cell, at chemical potentials midway between those of the film's equilibria with its two neighbouring solids. In rev-vdW-DF2's tests of this slab with Cl, CO and an adatom, a finer k-mesh than the energies' moved an energy of adsorption by up to 0.007 eV (0.5%), a wider cell (where the site was the same) by 0.009 eV (0.7%), and more held layers by 0.07 eV (5.0%), where the percentages are of those energies' mean size. The film is taken to be this form of the crystal, though it may grow in another, or be amorphous.", "method": "Plane-wave PAW DFT. rev-vdW-DF2 made the structures and vibrations, from starts that learned potentials proposed, and r²SCAN+rVV10, optB88-vdW and RPBE are single points on those structures. optB88-vdW is close kin to rev-vdW-DF2, so their agreement shows little, and RPBE has no dispersion, so it binds large fragments too weakly. A star marks what is adsorbed. Each fragment is alone in its cell on a clean face, where a film that grows is crowded and rough. Energies are electronic, with no zero-point energy unless they say so. The slab is Ni48Si24, with its lowest 32 atoms held, in a cell of 1.05 nm² by 25 Å, with a dipole correction. Its k-mesh is 2×2 shifted for structures and 3×3 for energies, which are extrapolated from a Gaussian smearing of 0.2 eV. Each energy had a search for lower electronic states. rev-vdW-DF2's also tested for a magnet, and the other methods have spin only where it found one. Free molecules and solids were relaxed in rev-vdW-DF2 too, in cells and meshes of their own, and each method has one cutoff for them and the slab. Atoms count as bonded within 1.22 times the sum of their covalent radii plus 0.1 Å, and hollows of different stacking aren't told apart. Wavenumbers are with the slab held still, so by the reduced mass the stretch of a bond to one of its atoms is too low, by up to about half where that atom is much the lighter.", "search": "The learned potential PET-MAD relaxed 112 starts, which were made by docking it at random sites. It then tried 64 changes to the lowest. Another learned potential relaxed 144 more starts. DFT relaxed 5 of the proposed structures.", "known_errors": ["Against 9 binding energies of H, O and small molecules on Ru, Rh and Ir, derived from measurements, the mean absolute error was 0.33 eV (29% of the mean size) in rev-vdW-DF2, 0.49 (43%) in r²SCAN+rVV10, 0.33 (29%) in optB88-vdW and 0.29 (25%) in RPBE. In rev-vdW-DF2, all of them were too strong. RPBE's error is mostly that of NH₃ and two alkanes, which it binds too weakly or not at all. In rev-vdW-DF2, 7 differences between them of over 0.2 eV (0.61 on average) were 25% off, and 100% had the right sign. So rev-vdW-DF2 missed our pass mark (0.2 eV and 25%, with differences under 50% off and 85% right in sign). Trends between faces are barely tested. No measured case had a halogen, a precursor or a large ligand, or was on Mo or a compound.", "A random 75 early fragments were searched again, about three times as hard and from another seed. In rev-vdW-DF2 that found a state over 0.1 eV lower (3% of a mean formation energy) in 6 of them, by at most 0.8 eV. The larger ones among them had had about 50 to 65 starts on PET-MAD, where later ones have 112."], "adsorption_energy_eV": {"reaction": "CH3CH2NHCH3(g) → CH3CH2NHCH3*", "rev-vdW-DF2": -1.56, "r²SCAN+rVV10": -1.76, "optB88-vdW": -1.6, "RPBE": -0.62, "range": "1.14 eV, 82% of their mean size (0.20 eV without RPBE)", "signs": "agree"}, "formation_energy_eV": {"reaction": "3 CH4(g) + NH3(g) → CH3CH2NHCH3* + 3 H2(g)", "rev-vdW-DF2": 0.88, "r²SCAN+rVV10": 0.97, "optB88-vdW": 0.83, "RPBE": 2.28, "range": "1.45 eV, 117% of their mean size (0.14 eV without RPBE)", "signs": "agree"}, "desorption": {"about": "Whole, by detailed balance with an ideal gas, assuming that every collision sticks with no barrier, on 15 sites a nm². It may react sooner. The adsorbate's atoms vibrate harmonically on a rigid slab, with imaginary modes and those under 50 cm⁻¹ raised to that, which understates the entropy of what is loosely bound.", "°C": [200, 300, 400], "rev-vdW-DF2_zero_point_change_on_adsorbing_eV": 0.05, "free_energy_of_adsorption_at_10_Pa_eV": {"rev-vdW-DF2": [-0.24, 0.02, 0.28], "r²SCAN+rVV10": [-0.44, -0.18, 0.08], "optB88-vdW": [-0.28, -0.02, 0.24], "RPBE": [0.7, 0.96, 1.22]}, "log10_rate_constant_per_s": {"rev-vdW-DF2": [1.5, 4.2, 6.1], "r²SCAN+rVV10": [-0.7, 2.4, 4.5], "optB88-vdW": [1.1, 3.8, 5.7], "RPBE": [11.5, 12.5, 13.1], "range": [12.2, 10.1, 8.6], "range_without_RPBE": [2.2, 1.8, 1.6]}}, "in_rev-vdW-DF2": {"bonded": "N to 1 Ni", "bonds_to_the_slab_Å": {"N8–Ni(s)": [2.02]}, "own_bonds_Å": {"C1–C5": 1.51, "C5–N8": 1.49, "N8–C10": 1.48}, "bader_charge_e": 0.11, "bader_charges_e": {"C1": 0.02, "C5": 0.31, "N8": -0.94, "C10": 0.3}, "work_function_eV": {"clean": 4.95, "with_it": 3.76}, "d_band_centre_of_the_bonded_atoms_when_clean_eV": -1.33, "largest_move_of_a_slab_atom_Å": 0.11, "wavenumbers_cm-1": "46 57 63 146 162 205 230 260 306 416 449 762 822 951 990 1018 1048 1084 1148 1186 1269 1323 1341 1389 1395 1401 1420 1427 1440 1450 2748 2896 2905 2957 2973 2981 3020 3029 3338", "poses_and_their_eV_above_it_on_the_structures_mesh": [["N to 1 Ni", 0.0], ["N to 1 Ni", 0.02]], "structure_Å": "C1 0.00 0.00 2.79; H2 0.20 -0.96 3.29; H3 0.44 -0.04 1.77; H4 0.54 0.79 3.34; C5 -1.49 0.27 2.74; H6 -2.01 -0.51 2.17; H7 -1.90 0.25 3.77; N8 -1.83 1.58 2.12; H9 -1.14 2.27 2.44; C10 -3.16 2.03 2.58; H11 -3.93 1.33 2.21; H12 -3.21 2.08 3.68; H13 -3.38 3.03 2.16; Ni(s) -1.68 1.67 0.10"}, "run_times": ["a search for a fragment's poses with the learned potential PET-MAD (85 atoms): 508 s on 16 vCPUs (AMD EPYC).", "relaxations with a learned potential, and not DFT (85 atoms): 18 s on one shared H100.", "rev-vdW-DF2 relaxation of a slab, 6 runs (72 to 85 atoms): 23 to 401 s each on 16 vCPUs (AMD EPYC, Intel Xeon).", "rev-vdW-DF2 single point on a slab, with a search for lower electronic states, 3 runs (72 to 85 atoms): 17 to 465 s each on 16 vCPUs (AMD EPYC, Intel Xeon).", "r²SCAN+rVV10 single point on a slab, with a search for lower electronic states, 2 runs (72 to 85 atoms): 100 to 238 s each on 16 vCPUs (AMD EPYC, Intel Xeon).", "optB88-vdW single point on a slab, with a search for lower electronic states, 2 runs (72 to 85 atoms): 37 to 133 s each on 16 vCPUs (AMD EPYC, Intel Xeon).", "RPBE single point on a slab, with a search for lower electronic states, 2 runs (72 to 85 atoms): 30 to 105 s each on 16 vCPUs (AMD EPYC, Intel Xeon).", "rev-vdW-DF2 force constants of an adsorbate by finite differences in the DFT code, 3 runs (85 atoms): 367 to 1,535 s each on 16 vCPUs (AMD EPYC, Intel Xeon)."]}